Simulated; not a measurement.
{"reaction": "Si(vinyl)F3 → SiHF3 + C2H2", "what": "β-Hydride elimination from vinyl in trifluoro(vinyl)silane, in the gas", "ligands": {"vinyl": "vinyl"}, "about": "Each species is calculated as one uncharged molecule in vacuum, in its lowest form found, whatever its form in a real solid, liquid or vapour. Molecules are chosen to fill series, and some have never been made.", "series": ["β-Hydride elimination from X in SiF3X, in the gas", "β-Hydride elimination from vinyl in Si(vinyl)Z3, in the gas"], "method": {"program": "The DFT code, in Gaussian basis sets, with all electrons and scalar relativity (X2C).", "structures": "Shapes, conformers and spins were searched with the learned potential OrbMol-v2. The lowest few of each spin were then relaxed in PBE0-D3(BJ), which also gave the harmonic vibrations. That used x2c-TZVPPall on C and H, and the energies' basis on other atoms.", "energies": "Single points on those structures, each with a search for lower electronic states, in x2c-TZVPPall (quadruple zeta from K on) with added diffuse functions, and with no counterpoise correction. Open shells are unrestricted, and so is a singlet where that lowers it. Each species has the spin that is lowest in ωB97M-V, which is the main method. ωB97M(2) is a double hybrid.", "CCSD(T)": "On restricted Hartree–Fock orbitals, in x2c-TZVPPall, plus MP2's change on going to x2c-QZVPPall with added diffuse functions. Hf to Hg instead have cc-pwCVTZ-PP and cc-pwCVQZ-PP, with core potentials. The valence is correlated, with any shells just under it, and the rest is frozen. It isn't extrapolated to a complete basis.", "thermal_terms": "An ideal gas at 1 bar, of rigid rotors with PBE0-D3(BJ)'s unscaled harmonic vibrations. The entropy of modes under about 100 cm⁻¹ is damped by Grimme's formula. Only one conformer counts, so entropies and free energies of floppy molecules are rough. All the methods share these terms, and the spin–orbit shift.", "charges_and_bond_orders": "Intrinsic charges and spin populations come from the DFT code's own form of intrinsic atomic orbitals, and bond orders are Wiberg–Mayer indices in similar orbitals.", "spin_orbit_coupling": "Only degenerate radicals' first-order lowering is counted, from their PBE0 orbitals, or for a free atom from the DFT code's built-in PBE atom."}, "check_against_measurements": "This kind of step is unchecked, as the check had no such case. On 16 measured enthalpies of reductive elimination (of H2, CH4, SiH4 or a halogen, mostly from groups 13 and 14), ωB97M-V is off by a mean of 11 kJ/mol (3.7%), and passes the marks that were set beforehand.", "check_of_the_search": "Of 139 random reactions that were searched again, with 2.5 times the effort and other random starts, 0 of 263 species and 2 of 32 saddles came out over 4 kJ/mol lower. The largest fall in a barrier was 41 kJ/mol (13%). The reaction enthalpies moved by a mean of 0.1 kJ/mol (0.04%). That leaves out 1 whose repeat hadn't ended.", "products_less_reactants": {"enthalpy_at_298_K_kJ_per_mol": {"ωB97M-V": 190.4, "PBE0-D3(BJ)": 209.5, "r²SCAN-D4": 201.8, "ωB97M(2)": 183.9, "CCSD(T)": 180.9}, "agreement": "The 5 values agree on its sign. They span 29 kJ/mol, or 15% of ωB97M-V's.", "its_parts_kJ_per_mol": {"ωB97M-V electronic energy": 206.4, "spin–orbit shift": 0.0, "PBE0-D3(BJ) zero-point energy": -19.0, "heating to 298 K": 3.0}, "PBE0-D3(BJ)_entropy_at_298_K_J_per_mol_K": 136, "ωB97M-V_Gibbs_energy_at_1_bar_kJ_per_mol": {"298 K": 150, "500 K": 121, "700 K": 93}, "D3(BJ)_dispersion's_part_of_PBE0's_value_kJ_per_mol": 7.1}, "barrier": {"path": "One step, in the reactant's spin, in which a hydrogen moves from the ligand's β carbon to the centre, through a four-membered ring. No other mechanism was searched, and one may be faster.", "search": "It's the lowest found in 16 tries with the learned potential OrbMol-v2, refined in PBE0-D3(BJ). It was followed downhill to both sides in PBE0-D3(BJ) too.", "check_against_measurements": "This reaction counts as unchecked, as the check had too few cases like it. A check on 9 measured activation energies (of β-hydride elimination from alkyls of B, Al and Ga, and of the decay of SiH4, Si2H6 and GeH4) missed its marks, as only 5 gave a saddle in PBE0. With ωB97M-V added for such saddles, 9 of the same cases give one, and ωB97M-V is off by a mean of 10 kJ/mol (6.3%), and most on Si2H6, whose saddle lies under its products. Its changes between like molecules are 83% off, and too few are clear for a verdict.", "from_the_separate_reactants_to_the_saddle_without_tunnelling": {"enthalpy_at_298_K_kJ_per_mol": {"ωB97M-V": 374.9, "PBE0-D3(BJ)": 373.6, "r²SCAN-D4": 364.8, "ωB97M(2)": 383.3, "CCSD(T)": 387.7}, "agreement": "The 5 values agree on its sign. They span 23 kJ/mol, or 6% of ωB97M-V's.", "its_parts_kJ_per_mol": {"ωB97M-V electronic energy": 392.2, "spin–orbit shift": 0.0, "PBE0-D3(BJ) zero-point energy": -16.7, "heating to 298 K": -0.6}, "PBE0-D3(BJ)_entropy_at_298_K_J_per_mol_K": -7, "ωB97M-V_Gibbs_energy_at_1_bar_kJ_per_mol": {"298 K": 377, "500 K": 377, "700 K": 377}, "D3(BJ)_dispersion's_part_of_PBE0's_value_kJ_per_mol": -0.8}, "saddle_in_PBE0-D3(BJ)": {"imaginary_wavenumber_cm⁻¹": 711, "breaking": [{"bond": "C–H", "length_Å": 1.632, "order": 0.24}, {"bond": "Si–C", "length_Å": 2.08, "order": 0.37}], "forming": [{"bond": "Si–H", "length_Å": 1.547, "order": 0.51}], "moving_hydrogen's_intrinsic_charge_e": -0.12, "centre's_intrinsic_charge_e": 1.84, "atoms_Å": "Si 0.000 0.000 0.000; C -2.143 -0.205 -0.501; C -1.645 -1.270 -0.091; H -2.858 0.504 -0.874; H -1.047 1.005 -0.536; H -1.814 -2.303 0.136; F 1.074 1.202 -0.039; F 0.749 -0.985 -1.001; F 0.086 -0.310 1.559"}}, "rates": {"method": "Transition-state theory for this one path, with no tunnelling or recrossing. It's capped where the step or its reverse would outrun the collisions of hard spheres 5 Å across. It's the forward rate alone, in the high-pressure limit, so a small molecule at a reactor's pressure can be far slower, and a surface far faster. The rates aren't checked against measurements, and an error of 10 kJ/mol changes one 8-fold at 300 °C. The methods share their entropies, whose error can be tenfold too, and isn't in the spread.", "200 °C": {"log10_of_the_rate_per_s": {"ωB97M-V": -28.7, "PBE0-D3(BJ)": -28.5, "r²SCAN-D4": -27.6, "ωB97M(2)": -29.6, "CCSD(T)": -30.1}, "spread_across_methods_in_powers_of_ten": 2.5, "in_ωB97M-V": {"set_by": "the saddle", "ΔH_kJ_per_mol": 375, "log10_of_the_prefactor_of_exp(−ΔH/RT)_per_s": 12.8}}, "300 °C": {"log10_of_the_rate_per_s": {"ωB97M-V": -21.3, "PBE0-D3(BJ)": -21.2, "r²SCAN-D4": -20.4, "ωB97M(2)": -22.1, "CCSD(T)": -22.5}, "spread_across_methods_in_powers_of_ten": 2.1, "in_ωB97M-V": {"set_by": "the saddle", "ΔH_kJ_per_mol": 376, "log10_of_the_prefactor_of_exp(−ΔH/RT)_per_s": 12.9}}, "400 °C": {"log10_of_the_rate_per_s": {"ωB97M-V": -16.1, "PBE0-D3(BJ)": -16.0, "r²SCAN-D4": -15.4, "ωB97M(2)": -16.8, "CCSD(T)": -17.1}, "spread_across_methods_in_powers_of_ten": 1.8, "in_ωB97M-V": {"set_by": "the saddle", "ΔH_kJ_per_mol": 376, "log10_of_the_prefactor_of_exp(−ΔH/RT)_per_s": 13.0}}}, "species": [{"species": "Si(vinyl)F3", "name": "trifluoro(vinyl)silane", "formula": "C2H3F3Si", "spin": "singlet", "starts_relaxed": {"by the learned potential": 24, "by DFT, until clearly higher": 1}, "in_PBE0-D3(BJ)": {"bonds_to_the_centre": [{"ligand": "vinyl", "count": 1, "distances_Å": {"Si–C": 1.824}, "bond_order": 0.85, "relaxed_force_constant_N_per_m": 346, "ligand's_intrinsic_charge_e": -0.28}, {"ligand": "F", "count": 3, "distances_Å": {"Si–F": 1.577}, "bond_order": 0.68, "relaxed_force_constant_N_per_m": 573, "ligand's_intrinsic_charge_e": -0.55}], "angles_degrees": {"C–Si–F": [111, 112], "F–Si–F": [106, 108]}, "centre's_charge_e": {"intrinsic": 1.93, "Bader": 3.22}, "dipole_moment_D": 2.63, "highest_filled_level_eV": -8.91, "orbital_gap_eV": 7.67, "zero_point_energy_kJ_per_mol": 137.4, "entropy_at_298_K_J_per_mol_K": 342, "strongest_harmonic_infrared_bands_[cm⁻¹,km/mol]": [[353, 38], [428, 44], [890, 230], [968, 351], [1033, 80]], "atoms_Å": "Si 0.000 0.000 0.000; C -2.341 0.037 -1.475; C -1.786 -0.222 -0.295; H -3.404 -0.095 -1.649; H -1.757 0.393 -2.317; H -2.414 -0.577 0.517; F 0.287 1.040 1.151; F 0.718 0.519 -1.305; F 0.702 -1.345 0.432"}}, {"species": "SiHF3", "name": "trifluorosilane", "formula": "HF3Si", "spin": "singlet", "starts_relaxed": {"by the learned potential": 16, "by DFT, until clearly higher": 3}, "in_PBE0-D3(BJ)": {"bonds_to_the_centre": [{"ligand": "H", "count": 1, "distances_Å": {"Si–H": 1.46}, "bond_order": 0.88, "relaxed_force_constant_N_per_m": 318, "ligand's_intrinsic_charge_e": -0.18}, {"ligand": "F", "count": 3, "distances_Å": {"Si–F": 1.573}, "bond_order": 0.69, "relaxed_force_constant_N_per_m": 591, "ligand's_intrinsic_charge_e": -0.55}], "angles_degrees": {"F–Si–F": [108], "F–Si–H": [111]}, "centre's_charge_e": {"intrinsic": 1.83, "Bader": 3.2}, "dipole_moment_D": 1.34, "highest_filled_level_eV": -11.26, "orbital_gap_eV": 11.25, "zero_point_energy_kJ_per_mol": 47.0, "entropy_at_298_K_J_per_mol_K": 278, "strongest_harmonic_infrared_bands_[cm⁻¹,km/mol]": [[414, 66], [828, 40], [849, 79], [992, 492], [2356, 57]], "atoms_Å": "Si 0.000 0.000 0.000; H 1.068 -0.788 -0.609; F 0.428 1.508 0.130; F -0.339 -0.542 1.437; F -1.306 -0.068 -0.873"}}, {"species": "C2H2", "name": "acetylene", "formula": "C2H2", "smiles": "C#C", "spin": "singlet"}], "run_times": ["search over shapes, conformers and spins, with the learned potential OrbMol-v2, 3 runs (4 to 9 atoms): 10 to 21 s each on 4 vCPUs (AMD EPYC).", "PBE0-D3(BJ) relaxations and vibrations, in the DFT code, 3 runs (4 to 9 atoms): 8 to 74 s each on 4 vCPUs (AMD EPYC).", "single points in four functionals, with PBE0's charges and bond orders, in the DFT code, 4 runs (4 to 9 atoms): 15 to 70 s each on 4 vCPUs (AMD EPYC).", "CCSD(T) in a triple-zeta basis, and MP2 in a quadruple-zeta one, in the DFT code, 2 runs (9 atoms): 57 to 70 s each on 8 vCPUs (AMD EPYC).", "CCSD(T) in a triple-zeta basis, and MP2 in a quadruple-zeta one, in the DFT code, 2 runs (4 to 5 atoms): 8 to 9 s each on 4 vCPUs (AMD EPYC).", "search for the saddle point, with the learned potential OrbMol-v2 (9 atoms): 105 s on 4 vCPUs (AMD EPYC).", "PBE0-D3(BJ) saddle search and vibrations, in the DFT code (9 atoms): 242 s on 4 vCPUs (AMD EPYC)."]}